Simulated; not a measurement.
{"formula": "Ca2CoSbO6", "space_group": "P2_1/c", "property": "electric field gradients and quadrupole couplings", "method": {"name": "r²SCAN+U (U = 2.3 eV on Co)", "program": "dft", "known_error": "In our tests on 74 crystals, none a known magnet or with a U, 83 quadrupole couplings lay typically 10% from the measured ones, but small ones can be far off, and in four salts with nearly degenerate d orbitals Fe's Mössbauer splittings were mostly 1.6 to 3 times too large."}, "notes": ["The gradients are for atoms at rest. Vzz is the tensor's principal value of largest size. A coupling is the size of eQVzz/h, for the isotope's tabulated quadrupole moment Q (Stone, IAEA, INDC(NDS)-0833, 2021). A site's number counts its element's sites in the structure's order.", "Spin–orbit coupling is left out, which can move the gradients at and beside Sb. In our tests it moved some heavy elements' by next to nothing, and Bi's in Bi₂Se₃ by over half.", "The gradients are those of the magnetic state, whose order, uneven filling of the orbitals or slight distortion can give a site a gradient or an asymmetry that the structure's symmetry forbids. Where it makes a site's atoms differ, the largest is given. An NQR line leaves out the hyperfine field of that order, which would split it.", "The remaining notes are on the crystal's structure and ground state.", "In our tests on oxides, the gap in r²SCAN with a U missed measured ones by 0.5 eV on average, and was about as often too wide as too narrow.", "r²SCAN+U can choose the wrong magnetic order, or give one to a crystal that really has none."], "caution": "The crystal's structure or ground state is in some doubt; see the notes after the results.", "values": {"sites": {"Ca": {"Vzz_1e21_V_per_m2": -2.32, "asymmetry": 0.12, "isotope": "43Ca", "quadrupole_coupling_size_MHz": 2.29, "highest_NQR_line_MHz": 0.49}, "Co": {"Vzz_1e21_V_per_m2": 18.3, "asymmetry": 0.09, "isotope": "59Co", "quadrupole_coupling_size_MHz": 186, "highest_NQR_line_MHz": 39.9}, "Sb": {"Vzz_1e21_V_per_m2": 8.09, "asymmetry": 0.3, "Vzz_axis": "towards a neighbouring O", "isotope": "121Sb", "quadrupole_coupling_size_MHz": 106, "highest_NQR_line_MHz": 31.3}, "O1": {"Vzz_1e21_V_per_m2": 9.76, "asymmetry": 0.12, "isotope": "17O", "quadrupole_coupling_size_MHz": 6.04, "highest_NQR_line_MHz": 1.81}, "O2": {"Vzz_1e21_V_per_m2": 9.32, "asymmetry": 0.03, "isotope": "17O", "quadrupole_coupling_size_MHz": 5.77, "highest_NQR_line_MHz": 1.73}, "O3": {"Vzz_1e21_V_per_m2": 9.82, "asymmetry": 0.07, "isotope": "17O", "quadrupole_coupling_size_MHz": 6.08, "highest_NQR_line_MHz": 1.82}}}, "structure": {"cell": {"a": 5.37, "b": 5.547, "c": 9.397, "beta": 124.2}, "sites": [["Ca", "4e", 0.235, 0.0523, 0.749], ["Co", "2a", 0, 0, 0], ["Sb", "2d", 0.5, 0, 0.5], ["O", "4e", 0.1583, 0.2009, 0.4518], ["O", "4e", 0.2465, 0.7035, 0.4534], ["O", "4e", 0.3462, 0.0274, 0.2544]], "relaxed_in": "r²SCAN+U (U = 2.3 eV on Co)", "starting_structure": "a calculated one from the Alexandria database"}, "ground_state": {"method": "r²SCAN+U", "program": "dft", "energy_above_hull_meV_per_atom": 39, "magnetic_order": "antiferromagnetic", "kind_of_order_is_decided_in_this_method": false}, "notes_on_the_results": {"notes": ["By Löwdin's projections, Sb's p orbital along the axis of Vzz holds 0.60 electrons, and the two across it 0.60 each on average. These counts move charge from anions to cations, so they compare only between sites with like neighbours, and to about 0.03 electron. In our tests an imbalance of under 0.2 electron followed the gradient poorly.", "The remaining notes are on the crystal's structure and ground state.", "The electrons with a U may settle in several states, and this is the lowest that a search found in this cell."]}, "run_times": {"this_property": ["r²SCAN+U single point with electric field gradients (40 atoms, 96 k-points, spin-polarised): 1.8 min on 16 vCPUs (AMD EPYC).", "r²SCAN+U single point (40 atoms, 96 k-points, spin-polarised): 2.5 min on 16 vCPUs (AMD EPYC).", "Together these used 68 vCPU-minutes."]}}